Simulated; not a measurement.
{"formula": "MgAs2Te4", "space_group": "R-3m", "property": "electric field gradients and quadrupole couplings", "method": {"name": "r²SCAN+rVV10", "program": "dft", "known_error": "In our tests on 74 crystals, 83 quadrupole couplings of various elements lay typically 10% from the measured ones, and within 25% four times in five, though small ones can be far off."}, "notes": ["The gradients are for atoms at rest. Vzz is the tensor's principal value of largest size. A coupling is the size of eQVzz/h, for the isotope's tabulated quadrupole moment Q (Stone, IAEA, INDC(NDS)-0833, 2021). A site's number counts its element's sites in the structure's order.", "Spin–orbit coupling is left out, which can move the gradients at and beside Te. In our tests it moved some heavy elements' by next to nothing, and Bi's in Bi₂Se₃ by over half.", "The remaining notes are on the crystal's structure and ground state.", "Without spin–orbit coupling, a narrow gap in r²SCAN+rVV10 of a compound of Sb, Te, Hg or Tl can be too wide as well as too narrow."], "structure": {"cell": {"a": 4.106, "c": 40.143}, "sites": [["Mg", "3a", 0, 0, 0], ["As", "6c", 0, 0, 0.423], ["Te", "6c", 0, 0, 0.1276], ["Te", "6c", 0, 0, 0.2904]], "relaxed_in": "r²SCAN+rVV10", "starting_structure": "a calculated one from the Alexandria database"}, "values": {"sites": {"Mg": {"Vzz_1e21_V_per_m2": -0.22, "asymmetry": 0.0, "isotope": "25Mg", "quadrupole_coupling_size_MHz": 1.07, "highest_NQR_line_MHz": 0.322}, "As": {"Vzz_1e21_V_per_m2": 0.31, "asymmetry": 0.0, "Vzz_axis": "along c", "isotope": "75As", "quadrupole_coupling_size_MHz": 2.34, "highest_NQR_line_MHz": 1.17}, "Te1": {"Vzz_1e21_V_per_m2": -13.4, "asymmetry": 0.0}, "Te2": {"Vzz_1e21_V_per_m2": 8.57, "asymmetry": 0.0}}}, "ground_state": {"method": "r²SCAN+rVV10", "program": "dft", "energy_above_hull_meV_per_atom": 55, "magnetic_order": "none"}, "notes_on_the_results": {"notes": ["By Löwdin's projections, As's p orbital along the axis of Vzz holds 0.98 electrons, and the two across it 0.98 each on average. These counts move charge from anions to cations, so they compare only between sites with like neighbours, and to about 0.03 electron. In our tests an imbalance of under 0.2 electron followed the gradient poorly."]}, "run_times": {"this_property": ["r²SCAN+rVV10 single point with electric field gradients (7 atoms, 256 k-points): 17 s on 4 vCPUs (AMD EPYC).", "r²SCAN+rVV10 single point (7 atoms, 256 k-points): 21 s on 4 vCPUs (AMD EPYC).", "Together these used 2.5 vCPU-minutes."]}}